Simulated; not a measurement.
{"formula": "Cu3Al", "space_group": "Pm-3m", "property": "pair of antisites", "of": {"defect": "Al and Cu on each other's sites", "charge": 0}, "method": {"name": "r²SCAN supercell, relaxed in a fixed cell", "program": "dft", "known_error": "It wasn't checked against measurement; in seven tests a larger cell changed it by up to 0.34 eV, and may change it by more where the two atoms aren't neighbours or leave their sites."}, "notes": ["Two nearby atoms of unlike elements, from among Al and Cu, were exchanged in a supercell of 64 atoms that repeats every 10.3 Å, and all atoms were relaxed in the fixed cell."], "structure": {"cell": {"a": 3.642}, "sites": [["Cu", "3c", 0, 0.5, 0.5], ["Al", "1a", 0, 0, 0]], "relaxed_in": "r²SCAN", "starting_structure": "an ordered model of a disordered alloy, made by putting other elements into a structure from the Materials Project or the Crystallography Open Database and relaxing it with the learned potential PET-OMat"}, "values": {"energy_to_exchange_two_nearby_atoms_eV": 0.52}, "ground_state": {"method": "r²SCAN", "program": "dft", "energy_above_hull_meV_per_atom": 11, "magnetic_order": "none"}, "notes_on_the_results": {"notes": ["The pair is Al–Cu (2.57 Å), whose exchange takes 0.52 eV.", "The mean distance to the atoms that were nearest to each site goes from 2.57 to 2.56 Å with Cu on Al's site (11 Cu and 1 Al) and from 2.57 to 2.59 Å with Al on Cu's site (9 Cu and 3 Al, which end at 2.52 to 2.73 Å).", "A learned potential (PET-OMat) gave DFT its first guess, and found no other low minimum by pushing the atoms around this pair, leaving aside any in which it goes back.", "The remaining notes are on the crystal's structure and ground state.", "The crystal lies 11 meV per atom above another structure of this formula, one from the Materials Project in space group Pmmn."]}, "run_times": {"this_property": ["The learned potential PET-OMat, relaxations of a supercell with an antisite pair (64 atoms, 1 defect position): 20 s on 16 vCPUs (Intel Xeon).", "r²SCAN relaxation in a fixed cell, 2 runs (64 atoms, 3×3×3 k-mesh, 4 steps): 61 to 67 s each on 16 vCPUs (AMD EPYC).", "r²SCAN single point, 3 runs (64 atoms): from 99 s (3×3×3 k-mesh, spin-polarised) to 3.4 min (6×6×6 k-mesh) on 16 vCPUs (AMD EPYC), summing to 6.8 min.", "r²SCAN single point, 2 runs (4 atoms): 5 s (432 k-points) and 7 s (3,456 k-points) on 4 vCPUs (AMD EPYC).", "Together these used 2.5 vCPU-hours.", "Its runs, timed or not, include those on the perfect crystal."]}}